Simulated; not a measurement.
{"material": "Pnma K₂SO₄(001) on Pnma GeSe(100)", "family": "junctions of semiconductors and insulators", "design": {"substrate": "GeSe", "film": "K2SO4", "fit": 1}, "method": "One abrupt interface between two stoichiometric slabs in vacuum, at 0 K, with the film strained to the substrate. Indices are on the axes of each space group's standard setting. Each crystal was relaxed beforehand in r²SCAN+rVV10 in VASP. The learned potential PET-MAD ranked its faces and endings, and with D3 chose the arrangement, and but for magnetic metals and some other magnets set the film's thinning and inner displacements and each slab's far face, which DFT holds as they are. r²SCAN+rVV10 in our DFT code (PAW, 480 eV, dipole correction) relaxed up to 6 Å on each side of the interface, and the same atoms of each slab alone, for up to three pairs of endings. The values are those of the pair with the highest work of separation less the cost of its two cuts, which is the potential's less what the bare slabs gain in DFT. Band edges are those of the unstrained bulk crystals in HSE06, plus any spin–orbit shift from r²SCAN in VASP, lined up by the atoms' potentials in each slab's middle, and followed to the interface along any field there.", "check_against_measurements": {"summary": "The valence offsets were compared with published measurements on 103 pairs, whatever face was measured, and the conduction offsets on 40, many of them derived from measured gaps. They were 0.91 and 0.93 eV off (root mean square). Half of the valence offsets were within 0.38 eV, but 19 missed by over 1 eV, and the worst by 3.9 eV. Sorted afterwards, those with a face that is said to be made neutral by a partly filled plane, or with a warning of a field, did no better than predicting no change, and those with a gap of over 6 eV were about 1.2 eV off. The work and the dipole are unchecked. About a fifth of the library was added after this comparison: most of its magnets, ordered alloys and semimetals, every crystal of over 24 atoms, and those with Pr, Nd or a noble gas.", "properties": {"valence offset": {"bar": "missed, with a mean error in a change of 0.92 eV, against a bar of 0.35 and 1.76 for predicting no change", "least_change_taken_as_resolved": "0.95 eV"}, "conduction offset": {"bar": "missed, with a mean error in a change of 0.70 eV, against a bar of 0.35 and 1.42 for predicting no change", "least_change_taken_as_resolved": "0.95 eV"}}}, "warnings": ["Only those faces of K₂SO₄ that have small cells were tried, so it may have one of lower energy.", "Nothing tests how far the two crystals would react in time, or whether this interface could be grown. Other faces, endings or oxygen contents can give very different values."], "caution": "Some of these results are doubtful; see the notes after them.", "substrate": {"formula": "GeSe", "space_group": "Pnma", "lattice_lengths_A": [10.904, 3.785, 4.571], "face": "(100)", "cells_in_the_ending": 1, "outer_planes_before_relaxing": "GeSe, GeSe at 2.6 Å", "on_the_relaxed_bare_face": "each element's outermost atom lies at a depth of 0.0 Å for Ge and 0.2 Å for Se", "hse06_gap_eV": 1.33, "r2scan_rvv10_gap_without_spin_orbit_coupling_eV": 1.04, "spin_orbit_coupling_included": true, "bare_ionisation_energy_eV": 4.97, "bare_electron_affinity_eV": 3.63}, "film": {"formula": "K2SO4", "space_group": "Pnma", "lattice_lengths_A": [7.375, 5.676, 9.922], "face": "(001)", "cells_in_the_ending": 1, "outer_planes_before_relaxing": "K, O₂ at 0.5 Å, KSO₂ at 1.2 Å, KSO₂ at 2.8 Å", "on_the_relaxed_bare_face": "each element's outermost atom lies at a depth of 0.0 Å for K, 0.4 Å for O and 1.1 Å for S", "note": "The lattice lengths are the unstrained crystal's, and the bare levels the strained film's.", "hse06_gap_eV": 7.58, "r2scan_rvv10_gap_without_spin_orbit_coupling_eV": 6.41, "spin_orbit_coupling_included": false, "bare_ionisation_energy_eV": 6.4, "bare_electron_affinity_eV": -1.18}, "fit": "2 cells of K₂SO₄(001) on 5 of GeSe(100), with [010] along [011], in 86.5 Å² and 212 atoms; the film is strained by +4.6% and −1.2% in the plane and −0.8% along its normal", "values": {"valence_offset_eV": -2.0, "conduction_offset_eV": 4.25, "work_of_separation_J_per_m2": 0.27, "shortest_distance_across_A": 3.02, "interface_dipole_eV": -0.57, "alignment": "straddling (type I), with the lower conduction edge in GeSe and the higher valence edge in GeSe"}, "standard_errors": {}, "definitions": {"valence_offset_eV": "The film's valence edge less the substrate's.", "conduction_offset_eV": "The film's conduction edge less the substrate's.", "work_of_separation_J_per_m2": "The energy to part the interface into two relaxed slabs, with the film still strained.", "shortest_distance_across_A": "The shortest distance between an atom of the substrate and one of the film.", "interface_dipole_eV": "How far joining raises the film's levels against the substrate's, from where a common vacuum level puts them."}, "search": ["the learned potential PET-MAD, with D3's dispersion, relaxed 32 placings, and has a work of separation of 0.29 J/m² for this one", "GeSe ends, before relaxing and in one cell of its face, in GeSe, GeSe at 2.6 Å", "K₂SO₄ ends, before relaxing and in one cell of its face, in K, O₂ at 0.5 Å, KSO₂ at 1.2 Å, KSO₂ at 2.8 Å"], "other_endings": [], "bonding": "shortest distance across 3.02 Å (O–Ge, the film's atom first); contacts within 1.17 times their covalent radii and 0.7 Å of both atoms' shortest: K–Se 2.3 per nm² at 3.32–3.35 Å, K–Ge 2.3 per nm² at 3.35–3.39 Å", "structure": {"cell_A": [[3.785, 4.571, 0.0], [-11.356, 9.142, 0.0], [0.0, 0.0, 60.48]], "symbols": "Ge Se Se Ge Ge Se Se Ge Ge Se Se Ge Ge Se Se Ge Ge Se Se Ge Ge Se Se Ge Ge Se Se Ge Ge Se Se Ge Ge Se Se Ge Ge Se Se Ge Ge Se Se Ge Ge Se Se Ge Ge Se Se Ge Ge Se Se Ge Ge Se Se Ge Ge Se Se Ge Ge Se Se Ge Ge Se Se Ge Ge Se Se Ge Ge Se Se Ge Ge Se Se Ge Ge Se Se Ge Ge Se Se Ge Ge Se Se Ge Ge Se Se Ge K O O K O S O O S O K O O K K O O K O S O O S O K O O K K O O K O S O O S O K O O K K O O K O S O O S O K O O K K O O K O S O O S O K O O K K O O K O S O O S O K O O K K O O K O S O O S O K O O K K O O K O S O O S O K O O K", "substrate_atoms": 100, "positions_from_the_learned_potential_A": [[-8.52, 7.39, 7.3], [-10.41, 9.11, 7.51], [-4.73, 11.4, 9.77], [-6.63, 9.69, 9.99], [-8.52, 8.61, 12.82], [-6.62, 11.48, 13.08], [-4.73, 9.19, 15.31], [-6.62, 10.9, 15.58], [-8.52, 7.39, 18.27], [-10.41, 9.09, 18.54], [-4.73, 11.38, 20.76], [-6.62, 9.67, 21.03], [-8.52, 8.61, 23.72], [-6.62, 11.48, 23.99], [-4.73, 9.19, 26.22], [-6.62, 10.9, 26.48], [-8.49, 7.43, 29.28], [-10.37, 9.15, 29.57], [-4.7, 11.36, 31.77], [-6.59, 9.7, 31.94], [-0.95, 7.39, 7.3], [-2.84, 9.11, 7.51], [-0.95, 6.83, 9.77], [-2.84, 5.12, 9.99], [-4.73, 4.04, 12.82], [-2.84, 6.91, 13.08], [-0.95, 4.62, 15.31], [-2.84, 6.33, 15.58], [-0.95, 7.39, 18.27], [-2.84, 9.09, 18.54], [-0.95, 6.81, 20.76], [-2.84, 5.1, 21.03], [-4.73, 4.04, 23.72], [-2.84, 6.91, 23.99], [-0.95, 4.62, 26.22], [-2.84, 6.33, 26.48], [-0.92, 7.42, 29.33], [-2.82, 9.1, 29.51], [-0.91, 6.83, 31.84], [-2.84, 5.17, 31.96], [-4.74, 7.39, 7.3], [-6.63, 9.11, 7.51], [-4.73, 6.83, 9.77], [-2.84, 9.69, 9.99], [-4.73, 8.61, 12.82], [-6.62, 6.91, 13.08], [-4.73, 4.62, 15.31], [-6.62, 6.33, 15.58], [-4.73, 7.39, 18.27], [-6.62, 9.09, 18.54], [-4.73, 6.81, 20.76], [-2.84, 9.67, 21.03], [-4.73, 8.61, 23.72], [-6.62, 6.91, 23.99], [-4.73, 4.62, 26.22], [-6.62, 6.33, 26.48], [-4.71, 7.38, 29.32], [-6.6, 9.13, 29.5], [-4.72, 6.84, 31.81], [-2.82, 9.62, 32.03], [-8.52, 11.96, 7.3], [0.94, 4.54, 7.51], [-8.52, 11.4, 9.77], [-10.41, 9.69, 9.99], [2.84, 4.04, 12.82], [0.95, 2.34, 13.08], [-8.52, 9.19, 15.31], [0.95, 1.75, 15.58], [-8.52, 11.96, 18.27], [0.95, 4.52, 18.54], [-8.52, 11.38, 20.76], [-10.41, 9.67, 21.03], [2.84, 4.04, 23.72], [0.95, 2.34, 23.99], [-8.52, 9.19, 26.22], [0.95, 1.75, 26.48], [-8.48, 12.01, 29.32], [0.97, 4.56, 29.5], [-8.48, 11.43, 31.83], [-10.37, 9.72, 32.06], [-0.95, 2.82, 7.3], [-2.84, 4.54, 7.51], [-0.95, 2.26, 9.77], [0.94, 5.12, 9.99], [-0.95, 4.04, 12.82], [-2.84, 2.34, 13.08], [2.84, 4.62, 15.31], [0.95, 6.33, 15.58], [-0.95, 2.82, 18.27], [-2.84, 4.52, 18.54], [-0.95, 2.23, 20.76], [0.95, 5.1, 21.03], [-0.95, 4.04, 23.72], [-2.84, 2.34, 23.99], [2.84, 4.62, 26.22], [0.95, 6.33, 26.48], [-0.91, 2.85, 29.28], [-2.81, 4.57, 29.52], [-0.91, 2.24, 31.77], [1.0, 5.06, 32.01], [-10.33, 10.36, 53.18], [-7.75, 10.51, 52.76], [-6.18, 12.37, 52.77], [-4.96, 9.86, 52.06], [2.84, 3.6, 52.18], [-7.38, 11.79, 52.12], [-6.49, 7.31, 51.95], [-7.03, 11.51, 50.69], [-6.16, 7.02, 50.53], [-5.02, 6.08, 50.44], [-8.63, 9.01, 50.43], [-5.81, 8.3, 49.85], [-7.36, 6.43, 49.87], [-3.07, 8.33, 49.28], [-5.91, 10.62, 48.36], [-8.66, 10.59, 47.83], [-10.2, 8.72, 47.84], [-5.83, 6.73, 47.23], [-7.9, 8.37, 47.15], [-9.03, 9.32, 47.15], [-4.11, 9.14, 46.96], [-9.44, 9.66, 45.76], [-4.51, 9.48, 45.57], [-5.64, 10.43, 45.56], [-7.71, 12.07, 45.48], [-4.88, 8.22, 44.88], [-3.35, 10.09, 44.88], [-7.65, 8.2, 44.36], [0.87, 1.35, 43.44], [-7.72, 10.5, 42.91], [-6.19, 12.38, 42.92], [-4.87, 9.79, 42.31], [2.87, 3.57, 42.24], [-7.35, 11.77, 42.23], [-6.6, 7.38, 42.04], [-6.95, 11.43, 40.84], [-6.19, 7.04, 40.65], [-5.06, 6.09, 40.64], [-8.67, 9.02, 40.57], [-5.82, 8.3, 39.96], [-7.36, 6.43, 39.96], [-3.07, 8.33, 39.42], [-5.91, 10.63, 38.5], [-8.68, 10.59, 37.97], [-10.24, 8.73, 37.95], [-5.81, 6.71, 37.34], [-7.9, 8.36, 37.4], [-9.03, 9.31, 37.29], [-4.17, 9.24, 37.11], [-9.35, 9.59, 35.87], [-4.53, 9.5, 35.68], [-5.68, 10.44, 35.61], [-7.8, 12.12, 35.64], [-4.88, 8.21, 35.05], [-3.34, 10.09, 35.02], [-7.51, 8.09, 34.71], [-4.66, 5.79, 53.18], [-2.07, 5.94, 52.76], [-0.51, 7.8, 52.77], [0.72, 5.29, 52.06], [-2.84, 8.17, 52.18], [-1.7, 7.22, 52.12], [-0.81, 2.74, 51.95], [-1.35, 6.94, 50.69], [-0.48, 2.45, 50.53], [0.66, 1.51, 50.44], [-2.95, 4.43, 50.43], [-0.13, 3.72, 49.85], [-1.68, 1.86, 49.87], [2.61, 3.76, 49.28], [-0.23, 6.04, 48.36], [-2.98, 6.02, 47.83], [-4.52, 4.14, 47.84], [-0.15, 2.16, 47.23], [-2.23, 3.8, 47.15], [-3.36, 4.75, 47.15], [1.57, 4.57, 46.96], [-3.76, 5.09, 45.76], [1.17, 4.91, 45.57], [0.03, 5.86, 45.56], [-2.03, 7.5, 45.48], [0.8, 3.64, 44.88], [2.33, 5.52, 44.88], [-1.97, 3.63, 44.36], [-4.81, 5.92, 43.44], [-2.04, 5.93, 42.91], [-0.51, 7.81, 42.92], [0.81, 5.22, 42.31], [-2.8, 8.14, 42.24], [-1.67, 7.2, 42.23], [-0.92, 2.81, 42.04], [-1.27, 6.86, 40.84], [-0.52, 2.47, 40.65], [0.62, 1.52, 40.64], [-2.99, 4.45, 40.57], [-0.14, 3.73, 39.96], [-1.68, 1.86, 39.96], [2.6, 3.75, 39.43], [-0.24, 6.05, 38.49], [-2.99, 6.01, 37.97], [-4.56, 4.16, 37.95], [-0.15, 2.12, 37.36], [-2.23, 3.78, 37.4], [-3.36, 4.73, 37.29], [1.52, 4.66, 37.1], [-3.68, 5.02, 35.87], [1.11, 4.88, 35.68], [-0.03, 5.83, 35.62], [-2.12, 7.54, 35.63], [0.73, 3.57, 35.11], [2.28, 5.43, 34.95], [-1.88, 3.47, 34.71]], "relaxed_positions_A": [[-8.52, 7.39, 7.3], [-10.41, 9.11, 7.51], [-4.73, 11.4, 9.77], [-6.63, 9.69, 9.99], [-8.52, 8.61, 12.82], [-6.62, 11.48, 13.08], [-4.73, 9.19, 15.31], [-6.62, 10.9, 15.58], [-8.52, 7.39, 18.27], [-10.41, 9.09, 18.54], [-4.73, 11.38, 20.76], [-6.62, 9.67, 21.03], [-8.52, 8.61, 23.72], [-6.62, 11.48, 23.99], [-4.73, 9.19, 26.22], [-6.62, 10.9, 26.48], [-8.5, 7.42, 29.25], [-10.38, 9.14, 29.55], [-4.7, 11.36, 31.74], [-6.59, 9.71, 31.91], [-0.95, 7.39, 7.3], [-2.84, 9.11, 7.51], [-0.95, 6.83, 9.77], [-2.84, 5.12, 9.99], [-4.73, 4.04, 12.82], [-2.84, 6.91, 13.08], [-0.95, 4.62, 15.31], [-2.84, 6.33, 15.58], [-0.95, 7.39, 18.27], [-2.84, 9.09, 18.54], [-0.95, 6.81, 20.76], [-2.84, 5.1, 21.03], [-4.73, 4.04, 23.72], [-2.84, 6.91, 23.99], [-0.95, 4.62, 26.22], [-2.84, 6.33, 26.48], [-0.93, 7.41, 29.32], [-2.83, 9.09, 29.49], [-0.91, 6.84, 31.83], [-2.85, 5.17, 31.93], [-4.74, 7.39, 7.3], [-6.63, 9.11, 7.51], [-4.73, 6.83, 9.77], [-2.84, 9.69, 9.99], [-4.73, 8.61, 12.82], [-6.62, 6.91, 13.08], [-4.73, 4.62, 15.31], [-6.62, 6.33, 15.58], [-4.73, 7.39, 18.27], [-6.62, 9.09, 18.54], [-4.73, 6.81, 20.76], [-2.84, 9.67, 21.03], [-4.73, 8.61, 23.72], [-6.62, 6.91, 23.99], [-4.73, 4.62, 26.22], [-6.62, 6.33, 26.48], [-4.72, 7.38, 29.29], [-6.61, 9.12, 29.46], [-4.74, 6.83, 31.79], [-2.82, 9.62, 32.02], [-8.52, 11.96, 7.3], [0.94, 4.54, 7.51], [-8.52, 11.4, 9.77], [-10.41, 9.69, 9.99], [2.84, 4.04, 12.82], [0.95, 2.34, 13.08], [-8.52, 9.19, 15.31], [0.95, 1.75, 15.58], [-8.52, 11.96, 18.27], [0.95, 4.52, 18.54], [-8.52, 11.38, 20.76], [-10.41, 9.67, 21.03], [2.84, 4.04, 23.72], [0.95, 2.34, 23.99], [-8.52, 9.19, 26.22], [0.95, 1.75, 26.48], [-8.49, 12.01, 29.31], [0.96, 4.55, 29.49], [-8.49, 11.44, 31.82], [-10.39, 9.72, 32.04], [-0.95, 2.82, 7.3], [-2.84, 4.54, 7.51], [-0.95, 2.26, 9.77], [0.94, 5.12, 9.99], [-0.95, 4.04, 12.82], [-2.84, 2.34, 13.08], [2.84, 4.62, 15.31], [0.95, 6.33, 15.58], [-0.95, 2.82, 18.27], [-2.84, 4.52, 18.54], [-0.95, 2.23, 20.76], [0.95, 5.1, 21.03], [-0.95, 4.04, 23.72], [-2.84, 2.34, 23.99], [2.84, 4.62, 26.22], [0.95, 6.33, 26.48], [-0.92, 2.85, 29.25], [-2.82, 4.57, 29.48], [-0.92, 2.24, 31.74], [0.99, 5.06, 32.0], [-10.34, 10.36, 53.13], [-7.75, 10.5, 52.7], [-6.19, 12.37, 52.72], [-4.97, 9.86, 52.01], [2.83, 3.6, 52.13], [-7.39, 11.78, 52.06], [-6.5, 7.3, 51.9], [-7.03, 11.5, 50.64], [-6.17, 7.01, 50.48], [-5.03, 6.08, 50.39], [-8.64, 9.0, 50.38], [-5.82, 8.29, 49.79], [-7.36, 6.42, 49.82], [-3.07, 8.33, 49.23], [-5.91, 10.61, 48.31], [-8.67, 10.59, 47.78], [-10.2, 8.71, 47.79], [-5.84, 6.73, 47.18], [-7.91, 8.37, 47.1], [-9.04, 9.32, 47.1], [-4.11, 9.14, 46.91], [-9.44, 9.66, 45.71], [-4.52, 9.48, 45.52], [-5.65, 10.42, 45.51], [-7.71, 12.07, 45.43], [-4.89, 8.21, 44.83], [-3.35, 10.09, 44.83], [-7.66, 8.2, 44.3], [0.86, 1.34, 43.39], [-7.72, 10.49, 42.86], [-6.19, 12.37, 42.87], [-4.88, 9.78, 42.26], [2.87, 3.57, 42.19], [-7.36, 11.76, 42.18], [-6.6, 7.38, 41.98], [-6.95, 11.43, 40.79], [-6.2, 7.04, 40.6], [-5.07, 6.09, 40.59], [-8.68, 9.02, 40.52], [-5.83, 8.3, 39.91], [-7.36, 6.42, 39.91], [-3.07, 8.33, 39.38], [-5.92, 10.62, 38.46], [-8.68, 10.59, 37.92], [-10.23, 8.72, 37.91], [-5.81, 6.71, 37.32], [-7.89, 8.37, 37.36], [-9.03, 9.31, 37.25], [-4.16, 9.24, 37.06], [-9.36, 9.59, 35.83], [-4.53, 9.49, 35.63], [-5.67, 10.45, 35.56], [-7.79, 12.11, 35.62], [-4.9, 8.2, 35.02], [-3.34, 10.07, 34.96], [-7.53, 8.08, 34.68], [-4.66, 5.79, 53.13], [-2.07, 5.93, 52.7], [-0.51, 7.79, 52.72], [0.71, 5.29, 52.01], [-2.85, 8.17, 52.13], [-1.71, 7.21, 52.06], [-0.82, 2.73, 51.9], [-1.35, 6.93, 50.64], [-0.49, 2.44, 50.48], [0.65, 1.5, 50.39], [-2.96, 4.43, 50.38], [-0.14, 3.72, 49.79], [-1.68, 1.85, 49.82], [2.61, 3.75, 49.23], [-0.23, 6.04, 48.31], [-2.99, 6.01, 47.78], [-4.53, 4.14, 47.79], [-0.16, 2.16, 47.18], [-2.23, 3.8, 47.1], [-3.36, 4.75, 47.1], [1.57, 4.57, 46.91], [-3.76, 5.09, 45.71], [1.16, 4.91, 45.52], [0.03, 5.85, 45.51], [-2.04, 7.5, 45.43], [0.79, 3.64, 44.83], [2.32, 5.52, 44.83], [-1.98, 3.63, 44.3], [-4.82, 5.91, 43.39], [-2.05, 5.92, 42.86], [-0.51, 7.8, 42.87], [0.8, 5.21, 42.26], [-2.81, 8.14, 42.19], [-1.68, 7.19, 42.18], [-0.93, 2.81, 41.98], [-1.28, 6.86, 40.79], [-0.52, 2.46, 40.6], [0.61, 1.52, 40.59], [-3.0, 4.45, 40.52], [-0.15, 3.73, 39.91], [-1.69, 1.85, 39.91], [2.6, 3.75, 39.38], [-0.23, 6.04, 38.46], [-3.0, 6.01, 37.92], [-4.56, 4.15, 37.91], [-0.15, 2.12, 37.33], [-2.23, 3.78, 37.36], [-3.36, 4.73, 37.24], [1.54, 4.67, 37.05], [-3.68, 5.01, 35.82], [1.11, 4.87, 35.63], [-0.03, 5.82, 35.57], [-2.12, 7.53, 35.62], [0.72, 3.55, 35.08], [2.27, 5.41, 34.88], [-1.88, 3.45, 34.68]], "largest_force_eV_per_A": 0.043}, "notes_on_the_results": {"warnings": ["The calculated cell of GeSe differs in shape from its measured one by over 5%, so the fit and the strains may not be the real crystal's."]}, "run_times": ["structure search with the learned potential PET-MAD and D3 (212 atoms): 773 s on 16 vCPUs (AMD EPYC).", "r²SCAN+rVV10 potentials and edges of a bulk crystal in our DFT code, 2 runs (8 to 28 atoms): 7 to 11 s each on 16 vCPUs (AMD EPYC).", "HSE06 band edges of a bulk crystal in our DFT code (8 atoms): 10 s on 16 vCPUs (AMD EPYC).", "HSE06 band edges of a bulk crystal in our DFT code (28 atoms): 6 s on 60 vCPUs (AMD EPYC).", "r²SCAN+rVV10 relaxation of a slab in our DFT code, 3 runs (100 to 212 atoms): 215 to 1,485 s each on 16 vCPUs (Intel Xeon).", "r²SCAN+rVV10 single point of a slab in our DFT code, 3 runs (100 to 212 atoms): 53 to 495 s each on 16 vCPUs (AMD EPYC, Intel Xeon)."]}